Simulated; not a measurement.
{"material": "amorphous Si₅₃Mg₃₉La₈ oxynitride with 15% N", "nominal_atomic_percent": {"La": 3.25, "Mg": 15.85, "N": 8.9, "O": 50.45, "Si": 21.54}, "how_its_cells_were_made": "The learned potential PET-MAD-S 1.6 cooled 6 melts of about 100 atoms (starting temperature 3700 to 4000 K) at 82 to 89 K/ps, with its pressure corrected to DFT's, to 45% of their starting temperature, and then to 300 K in a few ps. VASP, in r²SCAN+rVV10 without spin, then relaxed each glass's atoms and volume at 0 K. Springs kept the hot anions from pairing. So fast a quench leaves more disorder than a real glass has, and the composition may really crystallise or unmix.", "cell": "Number 6 of 6. One cell's values scatter about the glass's.", "atoms_in_the_cell": {"La": 3, "Mg": 16, "N": 9, "O": 51, "Si": 22}, "structure": {"method": "A learned potential's quench, last relaxed in r²SCAN+rVV10 by our DFT code.", "cubic_cell_side_angstrom": 10.718, "positions_angstrom": {"La": [[8.55, 5.25, 3.14], [0.55, 2.02, 1.48], [7.64, 8.42, 5.3]], "Mg": [[6.21, 5.19, 9.81], [3.3, 3.81, 5.89], [4.35, 9.16, 5.01], [7.49, 8.54, 8.86], [8.84, 0.62, 7.3], [10.04, 2.95, 9.03], [0.55, 6.2, 10.13], [8.78, 7.95, 1.11], [0.48, 3.37, 4.88], [6.06, 1.64, 8.62], [3.04, 0.82, 9.67], [5.84, 10.18, 0.04], [3.31, 1.33, 4.34], [3.78, 6.42, 4.55], [8.44, 1.23, 3.07], [1.53, 8.95, 0.66]], "N": [[2.87, 7.86, 5.59], [6.9, 3.65, 6.15], [0.53, 9.28, 4.18], [9.65, 0.84, 9.37], [3.19, 2.69, 10.59], [8.78, 9.09, 7.35], [0.85, 8.37, 6.91], [1.47, 0.88, 8.2], [4.2, 0.42, 0.84]], "O": [[4.54, 0.35, 8.45], [5.19, 2.74, 1.92], [9.05, 0.63, 1.32], [10.61, 0.43, 6.04], [4.59, 2.26, 5.63], [9.39, 7.4, 3.71], [1.19, 6.73, 3.21], [0.21, 9.17, 9.27], [7.07, 0.87, 10.1], [6.07, 4.41, 3.71], [2.74, 1.99, 2.53], [4.33, 10.54, 3.65], [8.18, 9.34, 10.56], [9.29, 3.72, 4.85], [1.31, 4.51, 6.34], [5.47, 9.13, 1.71], [7.33, 4.86, 0.66], [6.58, 1.77, 4.13], [3.34, 8.7, 8.16], [4.55, 6.68, 1.53], [7.19, 7.25, 2.11], [9.79, 3.41, 0.36], [5.2, 7.7, 3.88], [2.35, 10.42, 5.75], [0.69, 4.5, 9.06], [5.46, 3.46, 9.12], [4.11, 5.31, 10.16], [4.72, 5.3, 5.84], [5.49, 9.2, 6.6], [2.79, 9.08, 2.09], [9.25, 2.65, 7.25], [9.94, 6.95, 8.64], [1.9, 2.13, 5.59], [2.2, 7.17, 10.71], [9.63, 6.05, 0.61], [8.97, 5.3, 6.84], [2.37, 5.12, 1.46], [6.87, 1.11, 6.82], [10.6, 8.46, 1.63], [10.52, 1.3, 3.6], [7.23, 6.15, 5.08], [0.44, 4.16, 3.0], [8.71, 4.58, 9.22], [3.09, 3.88, 8.09], [8.7, 10.38, 4.34], [1.35, 0.16, 10.71], [2.23, 6.32, 8.05], [7.87, 2.99, 2.44], [7.28, 6.57, 8.66], [5.69, 8.93, 9.26], [2.79, 4.81, 4.05]], "Si": [[4.78, 9.5, 8.05], [10.28, 10.67, 4.47], [6.17, 4.95, 5.31], [0.09, 7.95, 3.15], [6.2, 2.11, 5.73], [0.46, 0.11, 9.31], [1.45, 0.88, 6.55], [10.23, 8.48, 7.93], [5.65, 7.62, 2.31], [3.91, 3.74, 9.53], [8.53, 0.27, 10.55], [1.69, 5.18, 2.94], [8.61, 3.77, 6.3], [2.42, 7.71, 7.27], [1.57, 8.95, 5.47], [8.83, 4.68, 0.16], [3.3, 6.17, 0.61], [1.7, 4.78, 7.85], [6.36, 2.98, 2.96], [3.85, 2.01, 1.3], [4.06, 10.02, 2.11], [8.69, 5.91, 8.28]]}}, "density": {"method": "The volume that VASP's r²SCAN+rVV10 gave after the learned potential's quench.", "known_error": "It was 4% from the measured density (root mean square) in 45 oxide glasses and dense films.", "g_per_cm3": 3.19}, "thermal_conductivity": {"method": "Calculated by the harmonic theory of Allen and Feldman, in r²SCAN+rVV10 without spin, by our plane-wave PAW DFT code. That relaxed the cell's atoms again at its volume, to 0.003 eV/Å, and found its force constants by perturbation theory, at 500 eV and Γ. They were interpolated to 4×4×4 wavevectors, with the long-ranged forces of the Born charges. A mode's diffusivity sums its couplings to the others by the heat flux, and we gave that sum's delta function a Gaussian's standard deviation of 1.4 meV, which is four spacings of the lower half of the modes. The modes have Bose–Einstein statistics, and the structure is frozen at every temperature. Anharmonicity, the long free paths of sound waves, any electrons' heat and a film's interfaces are left out.", "known_error": "It usually reads low, and it failed its check on films. For about 55 bulk oxide glasses at room temperature, it gave a median 0.8 of the measured value, and 0.65 to 1.1 for eight in ten. About a quarter of those were measured as diffusivities, which we multiplied by our own heat capacities. For 19 oxide and nitride films the median was 0.8 too, but that range was 0.5 to 1.6, and it predicted the changes between one laboratory's films no better than assuming none. In–Zn and In–Ga–Zn oxides read 0.45 to 0.75, and no oxide of Hf or Zr could be checked. Other temperatures are nearly unchecked, and the cold values can be much lower still, as Si₃N₄'s was at 100 K.", "at_300_k_w_per_m_k": 0.972, "along_x_y_and_z_at_300_k_w_per_m_k": [1.03, 0.914, 0.97], "by_temperature_w_per_m_k": {"100 K": 0.449, "150 K": 0.656, "200 K": 0.8, "250 K": 0.9, "300 K": 0.972, "400 K": 1.07, "500 K": 1.12, "600 K": 1.16}}, "dielectric_response": {"method": "Perturbation theory in r²SCAN+rVV10 by our DFT code, on a shifted 2×2×2 mesh, with the ions' part from the harmonic modes at Γ. One soft mode can dominate that part in a cell.", "known_error": "These weren't themselves checked against measurements. In 356 oxide cells both constants were a median 2% above those of a method in VASP, whose static constant erred by about 25% against measured oxides. That one was 1.6 to 1.8 times too high for five of nine films with much La or Zr, and only 0.4 to 0.6 of the four highest measured constants, those of Nb₂O₅, SrTa₂O₆, LaLuO₃ and a bismuth borate.", "electronic_dielectric_constant": 2.89, "static_dielectric_constant": 8.29, "mean_born_charges_e": {"La": 3.98, "Mg": 2.05, "N": -2.11, "O": -1.83, "Si": 3.06}}, "run_times": ["r²SCAN+rVV10 relaxation, perturbation theory with a field and Allen–Feldman sums in our DFT code (101 atoms): 450 s on 16 vCPUs (AMD EPYC)."]}